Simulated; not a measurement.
{"material": "amorphous Zr₅₅Al₄₅ oxynitride with 10% N", "family": "amorphous high-κ oxides", "design": {"base": "Zr", "second": "Al", "second_percent": 45, "third": null, "third_percent": 0, "fourth": null, "fourth_percent": 0, "nitrogen": 10}, "nominal_atomic_percent": {"Al": 16.73, "N": 6.28, "O": 56.55, "Zr": 20.44}, "method": "One cell of this glass, which learned potentials quenched from the melt and DFT then relaxed. One cell's values scatter about the glass's. Springs kept the hot anions from pairing. So fast a quench leaves more disorder than a real glass has, and the composition may really crystallise or unmix. VASP then calculated the cells in r²SCAN+rVV10 at one k-point, without spin. A cell counts as relaxed if no force is over 0.15 eV/Å. A learned potential proposes how the ions follow a strain or a field, and directions in which it slides are pinned. That can leave one cell's modulus a fifth too high. The moduli are Voigt's averages, an upper bound. Neighbours are counted within 1.32 times the cation's usual distance to its three nearest anions, and their means are over the cations. The mean bond length averages each kind of bond's median. The formation energy is from the elements' crystals and molecules, whose runs had their own cutoff and k-meshes, with no correction. The electrons' responses are plain r²SCAN's. The spectrum is of independent electrons on a finer mesh, with the empty bands raised by HSE06's shift. Tauc's line is fitted where α is 30,000 to 200,000 per cm, and no gap is given where it ends well below the cells' lowest transitions. The index is at 633 nm, from ε∞ in a finite field, with that spectrum's dispersion.", "check_against_measurements": {"summary": "Against measurements on dense films and bulk glasses of oxides and oxynitrides, this method's mean error, and its root-mean-square error in a change, were: density 1% low and 5% (45 cases); Young's modulus 18% low and 21% (29 cases); index 1% high and 3% (34 cases); dielectric constant κ 3% low and 37% (76 cases); Tauc gap 13% low and 23% (31 cases, and 1 with no value). Over amorphous materials of all sorts, they were 1% high and 2% for 50 bond lengths, and 1% high and 13% for 53 coordination numbers. No formation energy or thermal conductivity was compared.", "properties": {"density": {"bar": "met", "least_change_taken_as_resolved": "12%"}, "Young's modulus": {"bar": "missed, with an error in a change of 21% (23% among films), against a bar of 11% and 64% for predicting no change", "least_change_taken_as_resolved": "26%"}, "refractive index": {"bar": "missed, with an error in a change of 4.1% among films, against a bar of 3.5% and 19% for predicting no change", "least_change_taken_as_resolved": "7%"}, "dielectric constant κ": {"bar": "missed, with an error in a change of 37% (45% among films), against a bar of 15% and 90% for predicting no change", "least_change_taken_as_resolved": "57%"}, "Tauc gap": {"bar": "missed, with an error in a change of 23%, against a bar of 9% and 39% for predicting no change", "least_change_taken_as_resolved": "26%"}, "mean bond length": {"bar": "missed, with an error in a change of 2.7% among films, against a bar of 2% and 22% for predicting no change", "least_change_taken_as_resolved": "4%"}, "mean coordination number": {"bar": "missed, with an error in a change of 13% (15% among films), against a bar of 10% and 69% for predicting no change", "least_change_taken_as_resolved": "17%"}}}, "known_limit": "In the comparison with measurements, five of nine films with much La or Zr had a calculated κ of 1.6 to 1.8 times the measured one, though two of LaLuO₃ had a third too little. So a rise in κ that comes from adding either may not be real.", "atoms_in_the_cell": {"Al": 16, "N": 6, "O": 55, "Zr": 20}, "density_g_per_cm3": 4.729, "youngs_modulus_gpa": 141.391, "mean_coordination": 5.75, "mean_bond_length_angstrom": 2.021, "formation_energy_ev_per_atom": -3.249, "static_dielectric_constant": 20.161, "refractive_index": 2.086, "tauc_gap_ev": 4.45, "bulk_modulus_gpa": 115.223, "shear_modulus_gpa": 54.571, "electronic_dielectric_constant": 4.198, "hse06_gap_between_levels_at_gamma_ev": 4.35, "failures": [], "structure_from_the_learned_potential": {"cubic_cell_side_angstrom": 10.43, "positions_angstrom": {"Al": [[3.856, 6.975, 4.937], [6.576, 1.294, 7.184], [3.532, 1.073, 7.085], [2.064, 7.124, 7.813], [4.778, 8.425, 10.016], [3.745, 3.486, 5.236], [4.421, 8.323, 7.215], [9.697, 9.825, 4.065], [0.169, 2.329, 4.21], [2.733, 6.805, 0.216], [8.397, 2.619, 8.701], [5.487, 6.794, 1.823], [10.227, 0.407, 6.502], [3.383, 4.96, 2.699], [1.049, 5.325, 5.081], [4.296, 5.028, 7.373]], "N": [[3.558, 6.643, 6.805], [4.973, 6.31, 3.617], [4.625, 2.485, 0.558], [7.673, 5.311, 4.619], [0.284, 9.984, 10.428], [0.899, 9.783, 3.071]], "O": [[9.831, 2.497, 2.626], [7.677, 4.176, 2.107], [0.242, 6.137, 3.745], [5.202, 4.94, 1.662], [0.358, 3.672, 5.391], [6.053, 5.449, 8.074], [2.195, 8.404, 0.754], [2.44, 1.495, 8.521], [6.876, 0.522, 1.07], [0.46, 9.393, 5.559], [5.259, 8.103, 5.61], [5.751, 8.431, 8.469], [5.769, 8.426, 1.09], [8.87, 0.048, 2.52], [1.755, 1.762, 3.567], [4.017, 1.697, 5.461], [7.113, 3.048, 10.0], [4.488, 6.68, 0.133], [7.97, 8.826, 10.045], [3.947, 0.179, 3.294], [7.433, 2.798, 7.022], [3.315, 8.163, 8.873], [9.242, 1.737, 0.053], [3.471, 9.779, 6.643], [9.421, 7.064, 8.628], [2.692, 5.042, 4.473], [7.806, 6.94, 6.699], [8.964, 4.312, 8.211], [1.693, 6.201, 9.353], [9.946, 5.172, 0.924], [2.539, 3.746, 1.543], [9.595, 1.029, 4.94], [4.218, 3.438, 3.491], [6.6, 2.162, 3.407], [6.621, 0.212, 5.898], [2.483, 6.254, 1.89], [4.189, 10.117, 10.118], [2.183, 1.262, 0.757], [2.601, 8.089, 4.243], [1.078, 8.628, 7.974], [5.273, 4.318, 5.864], [8.811, 8.366, 4.714], [6.632, 9.25, 3.483], [0.78, 6.29, 6.578], [9.868, 1.646, 7.836], [5.029, 1.449, 7.972], [7.267, 6.963, 2.493], [1.488, 1.172, 6.22], [7.416, 0.952, 8.706], [1.011, 3.698, 9.139], [2.875, 3.775, 6.793], [7.21, 5.996, 10.332], [4.011, 4.34, 9.047], [9.618, 7.744, 1.948], [9.111, 9.675, 7.363]], "Zr": [[7.358, 4.758, 6.588], [1.07, 2.899, 7.303], [2.773, 3.044, 10.064], [1.211, 7.809, 2.557], [6.896, 7.462, 4.645], [2.082, 9.785, 9.54], [5.634, 1.068, 10.001], [8.007, 2.187, 1.684], [3.461, 1.909, 2.276], [9.008, 5.819, 2.556], [5.766, 4.534, 10.171], [0.383, 0.782, 1.61], [5.811, 0.473, 4.188], [7.368, 7.201, 8.803], [10.212, 5.391, 9.478], [7.714, 8.939, 1.679], [2.327, 10.182, 4.644], [6.189, 4.366, 3.507], [9.822, 7.894, 6.636], [9.116, 10.3, 9.309]]}}, "structure_relaxed_by_dft": {"cubic_cell_side_angstrom": 10.418, "positions_angstrom": {"Al": [[3.841, 6.963, 4.938], [6.556, 1.283, 7.172], [3.505, 1.089, 7.077], [2.054, 7.119, 7.806], [4.77, 8.429, 10.013], [3.744, 3.478, 5.233], [4.412, 8.322, 7.213], [9.689, 9.812, 4.056], [0.166, 2.339, 4.197], [2.735, 6.806, 0.209], [8.39, 2.601, 8.685], [5.463, 6.799, 1.837], [10.232, 0.404, 6.495], [3.381, 4.952, 2.695], [1.051, 5.322, 5.07], [4.298, 5.029, 7.373]], "N": [[3.554, 6.64, 6.804], [4.975, 6.314, 3.632], [4.636, 2.506, 0.557], [7.683, 5.29, 4.609], [0.292, 9.973, 10.402], [0.897, 9.779, 3.058]], "O": [[9.811, 2.51, 2.619], [7.645, 4.168, 2.087], [0.246, 6.13, 3.739], [5.178, 4.954, 1.664], [0.357, 3.675, 5.38], [6.047, 5.438, 8.07], [2.212, 8.407, 0.76], [2.425, 1.494, 8.526], [6.87, 0.513, 1.068], [0.464, 9.387, 5.543], [5.244, 8.1, 5.613], [5.739, 8.433, 8.463], [5.754, 8.421, 1.099], [8.863, 0.045, 2.518], [1.754, 1.762, 3.574], [4.022, 1.69, 5.45], [7.102, 3.036, 9.966], [4.493, 6.678, 0.119], [7.959, 8.802, 10.038], [3.942, 0.162, 3.29], [7.428, 2.776, 7.008], [3.306, 8.157, 8.87], [9.226, 1.721, 0.052], [3.466, 9.777, 6.643], [9.407, 7.059, 8.603], [2.694, 5.038, 4.472], [7.781, 6.94, 6.684], [8.986, 4.283, 8.178], [1.673, 6.215, 9.347], [9.955, 5.135, 0.937], [2.525, 3.725, 1.561], [9.601, 1.034, 4.935], [4.215, 3.439, 3.489], [6.578, 2.149, 3.392], [6.611, 0.186, 5.9], [2.493, 6.243, 1.878], [4.189, 10.123, 10.117], [2.183, 1.257, 0.764], [2.594, 8.077, 4.242], [1.072, 8.627, 7.95], [5.268, 4.309, 5.864], [8.809, 8.35, 4.699], [6.624, 9.229, 3.482], [0.784, 6.279, 6.569], [9.858, 1.636, 7.832], [5.01, 1.46, 7.962], [7.245, 6.941, 2.482], [1.501, 1.176, 6.228], [7.403, 0.933, 8.687], [1.019, 3.716, 9.128], [2.872, 3.755, 6.787], [7.246, 5.965, 10.311], [3.996, 4.353, 9.046], [9.606, 7.732, 1.943], [9.106, 9.664, 7.341]], "Zr": [[7.362, 4.737, 6.576], [1.045, 2.914, 7.301], [2.769, 3.045, 10.065], [1.22, 7.807, 2.553], [6.88, 7.46, 4.652], [2.086, 9.788, 9.525], [5.638, 1.075, 9.986], [7.988, 2.19, 1.683], [3.462, 1.901, 2.278], [8.995, 5.805, 2.547], [5.757, 4.533, 10.168], [0.371, 0.795, 1.595], [5.802, 0.46, 4.189], [7.353, 7.192, 8.788], [10.189, 5.394, 9.477], [7.708, 8.919, 1.68], [2.32, 10.178, 4.647], [6.179, 4.363, 3.504], [9.81, 7.881, 6.611], [9.102, 10.268, 9.286]]}}, "run_times": ["melt and quench on the learned potential PET-MAD-S 1.6 (with VASP's single points, to correct its pressure), 6 runs (97 to 102 atoms): 6,148 to 7,537 s each on 4 vCPUs (AMD EPYC).", "r²SCAN+rVV10 relaxation in VASP, 6 runs (97 to 102 atoms): 271 to 478 s each on 16 vCPUs (AMD EPYC, Intel Xeon).", "r²SCAN response to a field in VASP, 4 runs (97 to 102 atoms): 844 to 1,849 s each on 16 vCPUs (AMD EPYC, Intel Xeon).", "r²SCAN+rVV10 force constants in VASP, 4 runs (97 to 102 atoms): 516 to 1,362 s each on 16 vCPUs (AMD EPYC, Intel Xeon).", "r²SCAN+rVV10 elastic constants in VASP, 6 runs (97 to 102 atoms): 649 to 1,151 s each on 16 vCPUs (AMD EPYC, Intel Xeon).", "HSE06 levels in VASP, 4 runs (97 to 102 atoms): 209 to 293 s each on 16 vCPUs (AMD EPYC).", "r²SCAN optical spectrum in VASP, 4 runs (97 to 102 atoms): 568 to 938 s each on 16 vCPUs (AMD EPYC, Intel Xeon)."]}